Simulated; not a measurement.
{"material": "amorphous Al₆₁Zr₂₂Hf₁₁Si₆ oxide", "family": "amorphous high-κ oxides", "design": {"base": "Al", "second": "Hf", "second_percent": 11, "third": "Si", "third_percent": 6, "fourth": "Zr", "fourth_percent": 22, "nitrogen": 0}, "nominal_atomic_percent": {"Al": 22.63, "Hf": 4.08, "O": 62.89, "Si": 2.23, "Zr": 8.16}, "method": "One cell of this glass, which learned potentials quenched from the melt and DFT then relaxed. One cell's values scatter about the glass's. Springs kept the hot anions from pairing. So fast a quench leaves more disorder than a real glass has, and the composition may really crystallise or unmix. VASP then calculated the cells in r²SCAN+rVV10 at one k-point, without spin. A cell counts as relaxed if no force is over 0.15 eV/Å. A learned potential proposes how the ions follow a strain or a field, and directions in which it slides are pinned. That can leave one cell's modulus a fifth too high. The moduli are Voigt's averages, an upper bound. Neighbours are counted within 1.32 times the cation's usual distance to its three nearest anions, and their means are over the cations. The mean bond length averages each kind of bond's median. The formation energy is from the elements' crystals and molecules, whose runs had their own cutoff and k-meshes, with no correction. The electrons' responses are plain r²SCAN's. The spectrum is of independent electrons on a finer mesh, with the empty bands raised by HSE06's shift. Tauc's line is fitted where α is 30,000 to 200,000 per cm, and no gap is given where it ends well below the cells' lowest transitions. The index is at 633 nm, from ε∞ in a finite field, with that spectrum's dispersion.", "check_against_measurements": {"summary": "Against measurements on dense films and bulk glasses of oxides and oxynitrides, this method's mean error, and its root-mean-square error in a change, were: density 1% low and 5% (45 cases); Young's modulus 18% low and 21% (29 cases); index 1% high and 3% (34 cases); dielectric constant κ 3% low and 37% (76 cases); Tauc gap 13% low and 23% (31 cases, and 1 with no value). Over amorphous materials of all sorts, they were 1% high and 2% for 50 bond lengths, and 1% high and 13% for 53 coordination numbers. No formation energy or thermal conductivity was compared.", "properties": {"density": {"bar": "met", "least_change_taken_as_resolved": "12%"}, "Young's modulus": {"bar": "missed, with an error in a change of 21% (23% among films), against a bar of 11% and 64% for predicting no change", "least_change_taken_as_resolved": "26%"}, "refractive index": {"bar": "missed, with an error in a change of 4.1% among films, against a bar of 3.5% and 19% for predicting no change", "least_change_taken_as_resolved": "7%"}, "dielectric constant κ": {"bar": "missed, with an error in a change of 37% (45% among films), against a bar of 15% and 90% for predicting no change", "least_change_taken_as_resolved": "57%"}, "Tauc gap": {"bar": "missed, with an error in a change of 23%, against a bar of 9% and 39% for predicting no change", "least_change_taken_as_resolved": "26%"}, "mean bond length": {"bar": "missed, with an error in a change of 2.7% among films, against a bar of 2% and 22% for predicting no change", "least_change_taken_as_resolved": "4%"}, "mean coordination number": {"bar": "missed, with an error in a change of 13% (15% among films), against a bar of 10% and 69% for predicting no change", "least_change_taken_as_resolved": "17%"}}}, "atoms_in_the_cell": {"Al": 22, "Hf": 4, "O": 61, "Si": 2, "Zr": 8}, "density_g_per_cm3": 4.775, "youngs_modulus_gpa": 177.959, "mean_coordination": 5.333, "mean_bond_length_angstrom": 1.943, "formation_energy_ev_per_atom": -3.372, "bulk_modulus_gpa": 156.683, "shear_modulus_gpa": 67.887, "failures": [], "structure_from_the_learned_potential": {"cubic_cell_side_angstrom": 10.24, "positions_angstrom": {"Al": [[1.598, 2.731, 4.746], [0.405, 7.267, 5.76], [8.307, 8.562, 6.271], [7.517, 1.021, 6.39], [3.319, 7.866, 7.103], [10.151, 5.96, 0.93], [9.414, 8.114, 9.487], [1.018, 1.021, 2.798], [1.751, 8.588, 1.141], [3.123, 5.8, 1.383], [0.344, 0.362, 6.223], [9.261, 2.687, 1.868], [0.5, 4.113, 7.634], [9.082, 3.449, 5.143], [0.898, 5.276, 3.528], [5.604, 6.588, 5.223], [4.266, 2.97, 9.25], [8.656, 5.77, 7.398], [3.582, 2.784, 1.956], [1.092, 3.624, 0.275], [6.11, 8.451, 7.712], [8.281, 10.024, 3.265]], "Hf": [[7.734, 4.499, 9.968], [6.583, 3.732, 6.855], [6.354, 1.853, 1.118], [6.042, 4.64, 2.839]], "O": [[8.603, 6.453, 0.03], [0.424, 7.684, 0.503], [10.191, 9.937, 9.227], [8.726, 7.535, 7.859], [8.123, 9.081, 10.222], [0.156, 5.838, 6.755], [2.294, 4.756, 7.713], [7.787, 9.965, 4.986], [6.824, 0.49, 2.605], [4.047, 0.019, 4.337], [10.029, 3.62, 3.611], [5.437, 4.702, 5.12], [9.158, 4.39, 8.442], [6.987, 6.217, 3.8], [1.615, 9.617, 2.556], [6.507, 5.709, 1.18], [5.252, 8.829, 1.417], [8.144, 8.32, 2.698], [9.2, 1.004, 7.054], [9.576, 6.125, 2.77], [4.107, 4.632, 2.235], [0.893, 2.813, 8.882], [1.396, 6.95, 4.329], [0.971, 5.356, 9.681], [7.506, 3.385, 2.212], [7.334, 9.708, 7.475], [2.83, 7.444, 1.924], [2.933, 3.275, 0.264], [6.311, 0.586, 9.781], [7.581, 2.423, 5.171], [9.603, 4.182, 0.854], [7.261, 2.207, 7.858], [2.114, 4.494, 4.616], [1.485, 5.148, 1.826], [3.702, 1.325, 8.671], [6.614, 7.628, 6.241], [5.198, 2.646, 3.008], [4.683, 3.676, 7.638], [2.553, 9.593, 10.199], [5.611, 1.147, 6.154], [4.364, 1.301, 1.097], [0.718, 1.994, 1.122], [1.707, 0.561, 7.312], [4.441, 9.148, 7.668], [0.919, 1.027, 4.692], [8.941, 7.287, 5.035], [3.493, 5.941, 9.918], [8.161, 4.76, 5.943], [8.29, 2.112, 0.267], [4.575, 7.316, 4.015], [5.798, 3.408, 10.145], [2.321, 2.277, 3.079], [3.114, 2.445, 5.769], [2.087, 7.363, 8.188], [10.153, 8.919, 6.183], [2.647, 8.84, 5.836], [0.329, 3.181, 6.105], [5.817, 7.982, 9.342], [4.199, 6.479, 6.5], [9.41, 1.009, 2.746], [6.949, 5.235, 8.175]], "Si": [[8.426, 6.954, 3.559], [2.268, 5.928, 8.891]], "Zr": [[1.561, 0.963, 9.28], [6.8, 7.749, 0.831], [8.318, 0.658, 9.04], [2.99, 8.393, 3.833], [3.535, 4.489, 6.088], [4.596, 9.783, 10.033], [3.579, 0.568, 6.473], [5.677, 1.065, 4.144]]}}, "structure_relaxed_by_dft": {"cubic_cell_side_angstrom": 10.22, "positions_angstrom": {"Al": [[1.599, 2.727, 4.735], [0.415, 7.266, 5.756], [8.292, 8.551, 6.253], [7.489, 1.021, 6.387], [3.323, 7.847, 7.086], [10.124, 5.949, 0.924], [9.388, 8.101, 9.468], [1.016, 1.022, 2.789], [1.743, 8.569, 1.137], [3.119, 5.778, 1.383], [0.339, 0.374, 6.217], [9.237, 2.689, 1.877], [0.497, 4.118, 7.619], [9.068, 3.444, 5.13], [0.897, 5.268, 3.516], [5.603, 6.573, 5.199], [4.261, 2.965, 9.226], [8.63, 5.765, 7.38], [3.58, 2.769, 1.951], [1.09, 3.62, 0.277], [6.108, 8.418, 7.702], [8.267, 10.002, 3.258]], "Hf": [[7.711, 4.49, 9.938], [6.573, 3.722, 6.828], [6.345, 1.847, 1.122], [6.027, 4.622, 2.848]], "O": [[8.58, 6.441, 0.023], [0.415, 7.668, 0.502], [10.167, 9.913, 9.21], [8.694, 7.527, 7.843], [8.097, 9.065, 10.208], [0.161, 5.838, 6.754], [2.292, 4.744, 7.691], [7.77, 9.945, 4.979], [6.814, 0.479, 2.596], [4.035, 0.009, 4.328], [10.015, 3.609, 3.597], [5.436, 4.685, 5.1], [9.128, 4.376, 8.417], [6.975, 6.206, 3.797], [1.604, 9.592, 2.553], [6.499, 5.691, 1.191], [5.23, 8.817, 1.423], [8.132, 8.304, 2.693], [9.173, 1.013, 7.042], [9.558, 6.106, 2.759], [4.096, 4.61, 2.235], [0.886, 2.816, 8.86], [1.388, 6.937, 4.315], [0.966, 5.347, 9.652], [7.494, 3.366, 2.232], [7.311, 9.691, 7.459], [2.823, 7.422, 1.911], [2.927, 3.262, 0.258], [6.299, 0.582, 9.764], [7.569, 2.423, 5.172], [9.578, 4.174, 0.846], [7.231, 2.206, 7.86], [2.112, 4.488, 4.599], [1.479, 5.128, 1.811], [3.698, 1.322, 8.653], [6.602, 7.62, 6.215], [5.194, 2.63, 2.994], [4.677, 3.668, 7.619], [2.544, 9.573, 10.182], [5.601, 1.157, 6.148], [4.353, 1.294, 1.095], [0.719, 1.982, 1.112], [1.7, 0.572, 7.302], [4.444, 9.129, 7.647], [0.918, 1.024, 4.684], [8.934, 7.277, 5.026], [3.501, 5.91, 9.9], [8.152, 4.76, 5.92], [8.273, 2.121, 0.274], [4.562, 7.268, 3.987], [5.781, 3.406, 10.13], [2.315, 2.272, 3.071], [3.115, 2.44, 5.749], [2.099, 7.354, 8.182], [10.131, 8.913, 6.176], [2.632, 8.815, 5.826], [0.335, 3.179, 6.089], [5.8, 7.956, 9.33], [4.201, 6.464, 6.481], [9.391, 1.009, 2.74], [6.924, 5.237, 8.15]], "Si": [[8.413, 6.937, 3.553], [2.274, 5.912, 8.871]], "Zr": [[1.556, 0.969, 9.275], [6.781, 7.73, 0.845], [8.296, 0.668, 9.027], [2.989, 8.378, 3.817], [3.531, 4.479, 6.068], [4.586, 9.756, 10.004], [3.561, 0.565, 6.465], [5.665, 1.052, 4.142]]}}, "run_times": ["melt and quench on the learned potential PET-MAD-S 1.6 (with VASP's single points, to correct its pressure), 6 runs (97 to 100 atoms): 5,903 to 8,176 s each on 4 vCPUs (AMD EPYC).", "r²SCAN+rVV10 relaxation in VASP, 6 runs (97 to 100 atoms): 294 to 685 s each on 16 vCPUs (AMD EPYC, Intel Xeon).", "r²SCAN response to a field in VASP, 4 runs (97 to 100 atoms): 847 to 1,303 s each on 16 vCPUs (AMD EPYC, Intel Xeon).", "r²SCAN+rVV10 force constants in VASP, 4 runs (97 to 100 atoms): 555 to 756 s each on 16 vCPUs (AMD EPYC, Intel Xeon).", "r²SCAN+rVV10 elastic constants in VASP, 6 runs (97 to 100 atoms): 596 to 1,908 s each on 16 vCPUs (AMD EPYC, Intel Xeon).", "HSE06 levels in VASP, 4 runs (97 to 100 atoms): 166 to 215 s each on 16 vCPUs (AMD EPYC, Intel Xeon).", "r²SCAN optical spectrum in VASP, 4 runs (97 to 100 atoms): 426 to 908 s each on 16 vCPUs (AMD EPYC, Intel Xeon)."]}